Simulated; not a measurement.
{"formula": "BaIn2O4", "space_group": "P2_1/m", "property": "shifts of the vibrations at Γ with pressure", "method": {"name": "harmonic modes at Γ, from force constants by perturbation theory in r²SCAN, in cells with 2% less and more volume, with the shape and atoms relaxed", "program": "The DFT code, with our own scripts for the modes and their slopes", "known_error": "In our tests on 14 insulators without moments, half of 62 measured slopes, all under 10 cm⁻¹ per GPa, were met within 0.4, and nine in ten within 1.1."}, "notes": ["A Grüneisen parameter is −d ln ν/d ln V, and a slope is that times the frequency over the bulk modulus, both at zero pressure and 0 K.", "In our tests, two codes' Grüneisen parameters differed by up to 0.15 for lines above 170 cm⁻¹, and mostly by up to 0.4 for those from 90 to 150, and none under 90 was compared. For a line near 90 cm⁻¹ that pressure softens fast, they were −5.9 and −4.4.", "Polar modes are taken at their transverse frequencies.", "The cell's angles change too, so the axes' changes needn't add up to the volume's.", "The remaining notes are on the crystal's structure and ground state.", "The gap in r²SCAN is typically 20 to 30% too narrow, by our tests."], "structure": {"cell": {"a": 6.379, "b": 4.352, "c": 8.09, "beta": 101.19}, "sites": [["Ba", "2e", 0.2315, 0.25, 0.4267], ["In", "2e", 0.3457, 0.25, 0.8684], ["In", "2e", 0.8442, 0.25, 0.8883], ["O", "2e", 0.0396, 0.25, 0.6946], ["O", "2e", 0.1454, 0.25, 0.0702], ["O", "2e", 0.5593, 0.25, 0.6895], ["O", "2e", 0.6376, 0.25, 0.0693]], "relaxed_in": "r²SCAN", "starting_structure": "a calculated one from the Open Quantum Materials Database"}, "values": {"highest_mode_slope_cm-1_per_GPa": 9.0, "highest_mode_gruneisen_parameter": 1.81, "least_gruneisen_parameter_of_modes_from_50_cm-1": 0.5, "modes": [{"frequency_cm-1": 61, "symmetry": "Bu", "allowed_in": "infrared", "gruneisen_parameter": 4.0, "slope_cm-1_per_GPa": 2.2, "kinetic_energy_and_motion": "Ba 67%, In 28%"}, {"frequency_cm-1": 87, "symmetry": "Au", "allowed_in": "infrared", "gruneisen_parameter": 1.9, "slope_cm-1_per_GPa": 1.6, "kinetic_energy_and_motion": "Ba 56%, In 40%"}, {"frequency_cm-1": 94, "symmetry": "Bg", "allowed_in": "Raman", "gruneisen_parameter": 1.4, "slope_cm-1_per_GPa": 1.2, "kinetic_energy_and_motion": "Ba 92%"}, {"frequency_cm-1": 103, "symmetry": "Ag", "allowed_in": "Raman", "gruneisen_parameter": 2.0, "slope_cm-1_per_GPa": 1.8, "kinetic_energy_and_motion": "Ba 61%, In 36%"}, {"frequency_cm-1": 114, "symmetry": "Ag", "allowed_in": "Raman", "gruneisen_parameter": 0.8, "slope_cm-1_per_GPa": 0.8, "kinetic_energy_and_motion": "In 78%"}, {"frequency_cm-1": 120, "symmetry": "Ag", "allowed_in": "Raman", "gruneisen_parameter": 1.7, "slope_cm-1_per_GPa": 1.8, "kinetic_energy_and_motion": "Ba 93%"}, {"frequency_cm-1": 121, "symmetry": "Bg", "allowed_in": "Raman", "gruneisen_parameter": 1.0, "slope_cm-1_per_GPa": 1.1, "kinetic_energy_and_motion": "In 95%"}, {"frequency_cm-1": 132, "symmetry": "Au", "allowed_in": "infrared", "gruneisen_parameter": 0.9, "slope_cm-1_per_GPa": 1.1, "kinetic_energy_and_motion": "In 85%"}, {"frequency_cm-1": 138, "symmetry": "Bu", "allowed_in": "infrared", "gruneisen_parameter": 0.8, "slope_cm-1_per_GPa": 1.0, "kinetic_energy_and_motion": "In 85%"}, {"frequency_cm-1": 151, "symmetry": "Ag", "allowed_in": "Raman", "gruneisen_parameter": 0.9, "slope_cm-1_per_GPa": 1.2, "kinetic_energy_and_motion": "In 64%, Ba 31%"}, {"frequency_cm-1": 162, "symmetry": "Bu", "allowed_in": "infrared", "gruneisen_parameter": 2.2, "slope_cm-1_per_GPa": 3.2, "kinetic_energy_and_motion": "Ba 59%, In 31%"}, {"frequency_cm-1": 162, "symmetry": "Bg", "allowed_in": "Raman", "gruneisen_parameter": 1.5, "slope_cm-1_per_GPa": 2.2, "kinetic_energy_and_motion": "In 80%"}, {"frequency_cm-1": 185, "symmetry": "Ag", "allowed_in": "Raman", "gruneisen_parameter": 0.78, "slope_cm-1_per_GPa": 1.3, "kinetic_energy_and_motion": "In 88%"}, {"frequency_cm-1": 218, "symmetry": "Au", "allowed_in": "infrared", "gruneisen_parameter": 1.05, "slope_cm-1_per_GPa": 2.1, "kinetic_energy_and_motion": "O 100%"}, {"frequency_cm-1": 228, "symmetry": "Bu", "allowed_in": "infrared", "gruneisen_parameter": 0.57, "slope_cm-1_per_GPa": 1.2, "kinetic_energy_and_motion": "In 88%"}, {"frequency_cm-1": 233, "symmetry": "Bg", "allowed_in": "Raman", "gruneisen_parameter": 1.07, "slope_cm-1_per_GPa": 2.3, "kinetic_energy_and_motion": "O 97%"}, {"frequency_cm-1": 234, "symmetry": "Ag", "allowed_in": "Raman", "gruneisen_parameter": 0.5, "slope_cm-1_per_GPa": 1.1, "kinetic_energy_and_motion": "In 89%"}, {"frequency_cm-1": 240, "symmetry": "Bg", "allowed_in": "Raman", "gruneisen_parameter": 0.8, "slope_cm-1_per_GPa": 1.7, "kinetic_energy_and_motion": "O 89%"}, {"frequency_cm-1": 243, "symmetry": "Au", "allowed_in": "infrared", "gruneisen_parameter": 1.09, "slope_cm-1_per_GPa": 2.4, "kinetic_energy_and_motion": "O 89%"}, {"frequency_cm-1": 281, "symmetry": "Bu", "allowed_in": "infrared", "gruneisen_parameter": 0.68, "slope_cm-1_per_GPa": 1.7, "kinetic_energy_and_motion": "O 92%; stretches In–O"}, {"frequency_cm-1": 295, "symmetry": "Ag", "allowed_in": "Raman", "gruneisen_parameter": 1.72, "slope_cm-1_per_GPa": 4.6, "kinetic_energy_and_motion": "O 95%; stretches In–O"}, {"frequency_cm-1": 331, "symmetry": "Bu", "allowed_in": "infrared", "gruneisen_parameter": 1.96, "slope_cm-1_per_GPa": 5.9, "kinetic_energy_and_motion": "O 98%; stretches In–O"}, {"frequency_cm-1": 336, "symmetry": "Ag", "allowed_in": "Raman", "gruneisen_parameter": 1.79, "slope_cm-1_per_GPa": 5.5, "kinetic_energy_and_motion": "O 98%; stretches In–O"}, {"frequency_cm-1": 338, "symmetry": "Bu", "allowed_in": "infrared", "gruneisen_parameter": 1.37, "slope_cm-1_per_GPa": 4.2, "kinetic_energy_and_motion": "O 84%, In 16%; stretches In–O"}, {"frequency_cm-1": 372, "symmetry": "Bu", "allowed_in": "infrared", "gruneisen_parameter": 1.14, "slope_cm-1_per_GPa": 3.8, "kinetic_energy_and_motion": "O 79%, In 20%; stretches In–O"}, {"frequency_cm-1": 372, "symmetry": "Ag", "allowed_in": "Raman", "gruneisen_parameter": 1.1, "slope_cm-1_per_GPa": 3.7, "kinetic_energy_and_motion": "O 93%; stretches In–O"}, {"frequency_cm-1": 374, "symmetry": "Au", "allowed_in": "infrared", "gruneisen_parameter": 3.52, "slope_cm-1_per_GPa": 12.0, "kinetic_energy_and_motion": "O 93%; stretches In–O"}, {"frequency_cm-1": 389, "symmetry": "Ag", "allowed_in": "Raman", "gruneisen_parameter": 0.64, "slope_cm-1_per_GPa": 2.2, "kinetic_energy_and_motion": "O 93%; stretches In–O"}, {"frequency_cm-1": 406, "symmetry": "Bu", "allowed_in": "infrared", "gruneisen_parameter": 0.89, "slope_cm-1_per_GPa": 3.3, "kinetic_energy_and_motion": "O 90%; stretches In–O"}, {"frequency_cm-1": 428, "symmetry": "Ag", "allowed_in": "Raman", "gruneisen_parameter": 0.71, "slope_cm-1_per_GPa": 2.8, "kinetic_energy_and_motion": "O 91%; stretches In–O"}, {"frequency_cm-1": 464, "symmetry": "Bu", "allowed_in": "infrared", "gruneisen_parameter": 0.59, "slope_cm-1_per_GPa": 2.5, "kinetic_energy_and_motion": "O 99%; stretches In–O"}, {"frequency_cm-1": 467, "symmetry": "Bg", "allowed_in": "Raman", "gruneisen_parameter": 2.35, "slope_cm-1_per_GPa": 9.9, "kinetic_energy_and_motion": "O 97%; stretches In–O"}, {"frequency_cm-1": 468, "symmetry": "Ag", "allowed_in": "Raman", "gruneisen_parameter": 0.86, "slope_cm-1_per_GPa": 3.7, "kinetic_energy_and_motion": "O 97%; stretches In–O"}, {"frequency_cm-1": 473, "symmetry": "Au", "allowed_in": "infrared", "gruneisen_parameter": 2.38, "slope_cm-1_per_GPa": 10.3, "kinetic_energy_and_motion": "O 96%; stretches In–O"}, {"frequency_cm-1": 492, "symmetry": "Ag", "allowed_in": "Raman", "gruneisen_parameter": 0.86, "slope_cm-1_per_GPa": 3.9, "kinetic_energy_and_motion": "O 98%; stretches In–O"}, {"frequency_cm-1": 501, "symmetry": "Bu", "allowed_in": "infrared", "gruneisen_parameter": 0.8, "slope_cm-1_per_GPa": 3.7, "kinetic_energy_and_motion": "O 96%; stretches In–O"}, {"frequency_cm-1": 510, "symmetry": "Ag", "allowed_in": "Raman", "gruneisen_parameter": 0.97, "slope_cm-1_per_GPa": 4.5, "kinetic_energy_and_motion": "O 95%; stretches In–O"}, {"frequency_cm-1": 523, "symmetry": "Bu", "allowed_in": "infrared", "gruneisen_parameter": 1.01, "slope_cm-1_per_GPa": 4.8, "kinetic_energy_and_motion": "O 98%; stretches In–O"}, {"frequency_cm-1": 549, "symmetry": "Bg", "allowed_in": "Raman", "gruneisen_parameter": 1.81, "slope_cm-1_per_GPa": 9.0, "kinetic_energy_and_motion": "O 98%; stretches In–O"}], "bulk_modulus_GPa": 110, "percent_change_of_axes_for_1_percent_of_volume": {"a": 0.27, "b": 0.39, "c": 0.34}}, "ground_state": {"method": "r²SCAN", "program": "dft", "energy_above_hull_meV_per_atom": 0, "magnetic_order": "none"}, "notes_on_the_results": {"notes": ["A separate calculation of its harmonic spectrum, by frozen waves, found no imaginary mode at its own wavevectors."]}, "run_times": {"this_property": ["r²SCAN relaxation in a fixed cell, 7 runs (14 atoms, 180 k-points): from 9 s (1 step) to 31 s (4 steps) on 16 vCPUs, summing to 1.8 min.", "r²SCAN DFPT Γ-point phonons with their ground state, 3 runs (14 atoms, 72 k-points): 22 to 27 s each on 16 vCPUs (AMD EPYC), summing to 74 s.", "Together these used 48 vCPU-minutes."]}}